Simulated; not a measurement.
{"formula": "AgCuHgGeS4", "space_group": "I-4", "property": "point defect", "of": {"defect": "Ag vacancy"}, "method": {"name": "DD-RSH-CAM supercell at one k-point, with the atoms held where r²SCAN left them after a search in PBEsol, and corrected for its size", "program": "VASP 6.6.1, with our DFT code for the band gap and the permittivities, and pydefect 0.10.1 for the correction", "known_error": "This sort of defect wasn't checked systematically, but donors' levels deeper than 0.1 eV were 0.4 eV from measured ones on average, and anion vacancies' 0.2 eV."}, "notes": ["Those differ slightly, which adds to the error of any difference between the runs, and can by itself fail a check.", "A shallow level's depth isn't the hybrid's own, since the model takes its mass and permittivity from the study in r²SCAN.", "The remaining notes are on the crystal's structure and ground state.", "r²SCAN puts Cu's and Ag's filled d levels too high, so such a compound's gap is typically 0.6 to 1.1 eV too narrow, and can close."], "caution": "Some of these results are doubtful; see the notes after them.", "values": {"host_band_gap_eV": 1.34, "stable_charges": [0, -1], "transition_levels": [{"charges": "0/-1", "above_valence_band_eV": 0.04, "below_conduction_band_eV": 1.29, "kind": "shallow acceptor"}]}, "structure": {"cell": {"a": 5.632, "c": 10.804}, "sites": [["Ag", "2a", 0, 0, 0], ["Cu", "2b", 0, 0, 0.5], ["Hg", "2c", 0, 0.5, 0.25], ["Ge", "2d", 0, 0.5, 0.75], ["S", "8g", 0.2051, 0.2579, 0.6237]], "relaxed_in": "r²SCAN", "starting_structure": "a calculated one from the Open Quantum Materials Database"}, "ground_state": {"method": "r²SCAN", "program": "our DFT code", "energy_above_hull_meV_per_atom": 6, "magnetic_order": "none"}, "notes_on_the_results": {"notes": ["Charges from +1 to −1 were calculated, in a supercell of 48 atoms whose images lie 10.4 Å apart. There, at one mean-value k-point, away from Γ, VASP relaxed six defect structures with PBEsol, and then, with r²SCAN, the best at each charge that the defect held. A relaxation stops, often at its first step in the second functional, once it is predicted to gain under 4 meV more in the first or 8 meV in the second, and that gain is counted. One that runs out of steps may have up to 50 meV left. The size correction (after Kumagai and Oba) uses a static permittivity of 11.8 to 16.1 by axis, from our DFT code's perturbation theory with r²SCAN. That functional gives this crystal a direct gap of only 0.28 eV, so the permittivity is a rough one, from a coarse k-mesh that avoids the points of high symmetry.", "VASP then ran DD-RSH-CAM on two of the defect's structures and on the perfect cell, with the atoms held. Those are the states that were stable in r²SCAN or might become so, and the hybrid hasn't tested any other charge. The valence-band top is the perfect cell's highest level, moved by r²SCAN's step from its k-point to the true top, and the gap of 1.3 eV is DD-RSH-CAM's by our DFT code. These values leave out spin–orbit coupling, which narrows the ground state's gap by 0.03 eV. DD-RSH-CAM's share of exact exchange falls from 100% at short range to 10% at long range, which is the inverse of the crystal's electronic permittivity, and is half way between at 0.4 Å. In our tests DD-RSH-CAM gives Cu₂O its measured gap, but makes those of CuCl, CuBr and CuI 0.5 to 0.8 eV too wide.", "As the Fermi level rises through the gap, the defect's charge goes from 0 to −1. (0/−1) is shallow: no deeper state of its hole was found, and a hydrogen-like model with a calculated band mass of 0.69 free-electron masses binds it by roughly 0.045 eV. No positive state was found to be stable in the gap.", "Counting from the valence-band top, the study from r²SCAN's energies, in HSE06's gap of 1.0 eV, has (0/−1) shallow, about 0.045 eV from the valence-band top by a hydrogen-like model.", "At a charge of −1, its 4 nearest S (at first 2.53 Å away) move about 0.2 Å inwards.", "In DD-RSH-CAM some of the charge is in a band at a charge of 0, so that state is left out.", "These further numbers aren't settled. A state at a charge of 0 isn't counted, since some of the charge is in a band. If it is counted, then by DD-RSH-CAM's own states, at 0 and −1, (0/−1) lies 0.15 eV above the valence-band top. The energy of so spread a hole depends on the cell. At its one k-point, the perfect crystal's highest filled level lies 0.10 eV below the valence-band top, and the hole gains up to 0.19 eV by exchange with itself."]}, "run_times": {"this_property": ["Our DFT code, r²SCAN DFPT permittivity and Born charges with their ground state (8 atoms, 245 k-points, 9×9×9 k-mesh for the density and further k-points of its own for the field's response): 2.2 min on 4 vCPUs (AMD EPYC 9R45).", "Our DFT code, RPA@r²SCAN dielectric matrix at one q-point with its ground state (8 atoms, 4 k-points, 715 empty bands, 150 eV screening cutoff): 7 s on 16 vCPUs (AMD EPYC).", "Our DFT code, DD-RSH-CAM single point (8 atoms, 5×5×5 k-mesh): 43 s on 16 vCPUs (AMD EPYC).", "Our DFT code, DD-RSH-CAM's screened stand-in single point with band energies (8 atoms, 5×5×5 k-mesh, bands at 1 k-point): 99 s on 16 vCPUs (AMD EPYC).", "Our DFT code, r²SCAN single point (8 atoms, 4×4×4 k-mesh): 8 s on 4 vCPUs (Intel Xeon Platinum 8488C).", "Our DFT code, HSE06 single point with band energies (8 atoms, 5×5×5 k-mesh, bands at 1 k-point): 70 s on 16 vCPUs (AMD EPYC).", "Our DFT code, r²SCAN single point with band energies (8 atoms, 5×5×5 k-mesh, bands at 4 k-points): 10 s on 4 vCPUs (AMD EPYC).", "Our DFT code, r²SCAN DFPT permittivity and Born charges with their ground state (8 atoms, 4×4×4 k-mesh): 6.6 min on 4 vCPUs (AMD EPYC).", "Our DFT code, r²SCAN DFPT Γ-point phonons with their ground state (8 atoms, 4×4×4 k-mesh): 6.0 min on 16 vCPUs (AMD EPYC).", "pydefect, finite-size charge corrections, 6 runs: 1 to 3 s each on 4 vCPUs (AMD EPYC), summing to 12 s.", "Its runs, timed or not, include those on the perfect crystal, and the semilocal search for the defect's structures."]}}